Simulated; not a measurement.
{"formula": "Fr2AgAsBr6", "space_group": "Fm-3m", "property": "refractive index and optical absorption", "method": {"name": "r²SCAN+rVV10 by independent particles, moved to HSE06's gap, without excitons, local fields, phonons or spin–orbit coupling", "program": "dft", "known_error": "In our tests on 54 crystals with direct gaps over 1.2 eV, it missed the refractive index measured below the gap by 3% on average, while Abbe numbers were about a quarter too high, and absorption near the edge was often only half the measured."}, "notes": ["The onsets share the error of HSE06's gap. In our tests on 80 compounds of Cu or Ag, HSE06 missed the measured gap by 0.35 eV on average, and was usually too narrow.", "Coordinates of k are in the reciprocal axes of the conventional cell.", "The remaining notes are on the crystal's structure and ground state.", "Nearly all the compounds of Fr from which the hull is built are copies of like elements' compounds, so a missing competing phase is likelier than usual.", "r²SCAN+rVV10 puts Cu's and Ag's filled d levels too high, so such a compound's gap is typically 1 to 2 eV too narrow, and can close."], "caution": "Some of these results are doubtful; see the notes after them.", "values": {"refractive_index_at_long_wavelengths": 2.41, "electronic_permittivity": 5.81, "refractive_index_at_589_nm": 2.8, "abbe_number": null, "onset_of_direct_absorption_at_1_per_μm_eV": 2.62, "onset_above_band_gap_eV": 1.2, "onset_of_direct_absorption_at_10_per_μm_eV": 2.62, "direct_absorption_at_589_nm_per_μm": 0, "efficiency_of_an_ideal_solar_cell_0.5_μm_thick_by_direct_absorption_percent": 4.8}, "structure": {"cell": {"a": 10.913}, "sites": [["Fr", "8c", 0.25, 0.25, 0.25], ["Ag", "4a", 0, 0, 0], ["As", "4b", 0.5, 0.5, 0.5], ["Br", "24e", 0.2562, 0, 0]], "relaxed_in": "r²SCAN+rVV10", "starting_structure": "a guess, made by putting other elements into another crystal's structure, with its cell estimated from like compounds, by learned potentials and a fit to DFT's volumes"}, "ground_state": {"method": "r²SCAN+rVV10", "program": "dft", "energy_above_hull_meV_per_atom": 0, "magnetic_order": "none"}, "notes_on_the_results": {"notes": ["Every transition is moved up by 0.52 eV, which makes the least direct gap 2.62 eV, as in HSE06. The band gap in HSE06 is 1.42 eV, and without phonons nothing is absorbed between the two.", "The transition across r²SCAN+rVV10's least direct gap, at a point near k = (0.71, 0.49, 0.3), is allowed: its Kane energy 2|p|²/m is 2.34 eV, as a mean over polarisations.", "Up to 10 eV, the mean ε₂, smoothed by 0.1 eV, has peaks of 7.4 at 2.8 eV, 10 at 3.5 eV, 1.6 at 7.0 eV and 4.5 at 8.6 eV.", "The index rises by 0.8311 from 656 to 486 nm, for an Abbe number of 2.2, which doesn't count, since the crystal absorbs at or near those wavelengths.", "Sunlight (AM1.5G) offers 31.9 mA/cm² above the band gap of 1.42 eV, of which a film 500 nm thick on a mirror, with no reflection at its front, absorbs 4.8 by direct transitions. With only the radiative loss of a perfect absorber with that gap, a film's efficiency would be 4.8%. With so indirect a gap a real film also absorbs with a phonon's help, as silicon does, and could be far more efficient."]}, "run_times": {"this_property": ["HSE06 single point with band energies (10 atoms, 4×4×4 k-mesh, bands at 1 k-point): 20 s on 32 vCPUs (Intel Xeon).", "r²SCAN+rVV10 single point with independent-particle optics, 2 runs (10 atoms, 4×4×4 k-mesh): 49 s (1 k-point for the optics, 20 empty bands) and 2.3 min (57 empty bands, k·p interpolation between the k-points) on 4 vCPUs (Intel Xeon).", "Together these used 23 vCPU-minutes."]}}